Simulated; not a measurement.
{"formula": "EuSe2", "space_group": "I4/mcm", "property": "relaxed structure and ground state", "method": {"name": "optB88-vdW", "program": "VASP 6.6.1", "in_general": "The crystal is relaxed with density functional theory in VASP, a plane-wave PAW code, using optB88-vdW, a nonlocal van der Waals functional, with spin. DFT starts from a learned potential's guess (PET-MAD or PET-OMat) where that lies near the starting structure, and from the starting structure too where the guess goes far. A few collinear magnetic orders are tried wherever a moment survives, and the relaxation keeps the starting symmetry unless such an order lowers it. All this is at 0 K, for perfectly ordered crystals, without zero-point energy, spin–orbit coupling or a Hubbard U. VASP gives the energies, forces and stresses, and our own optimiser moves the atoms and the cell, with the stress corrected for the finite cutoff.", "caveats": ["The ground state's runs didn't search the filling of the open d or f shell, so a state of lower energy, perhaps with a gap, may have been missed."]}, "caution": "Some of these results are doubtful; see the notes after them.", "structure": {"cell": {"a": 6.375, "c": 7.634}, "sites": [["Eu", "4a", 0, 0, 0.25], ["Se", "8h", 0.1404, 0.6404, 0]], "relaxed_in": "optB88-vdW", "starting_structure": "a calculated one from the Alexandria database", "before_relaxation": {"space_group": "I4/mcm", "cell": {"a": 6.371, "c": 7.768}, "sites": [["Eu", "4a", 0, 0, 0.25], ["Se", "8h", 0.1379, 0.6379, 0]]}}, "values": {"volume_Å3_per_atom": 25.85, "density_g_per_cm3": 6.63, "formation_energy_eV_per_atom": -1.449, "band_gap_eV": 0.0, "magnetic_order": "ferromagnetic", "net_spin_moment_μB_per_formula_unit": 6.95, "largest_atomic_spin_moment_μB": 6.72}, "notes_on_the_results": {"notes": ["Relaxed EuSe₂: space group I4/mcm, 6 atoms in the primitive cell, 25.85 Å³ per atom, 6.63 g/cm³", "Neighbours: Eu has 8 Se at 3.11 Å and 2 Eu at 3.82 Å [EuSe₈ square antiprism]. Se has 1 Se at 2.53 Å and 4 Eu at 3.11 Å.", "Formation energy: −1.449 eV per atom, from bcc Eu (space group Im-3m, antiferromagnetic in optB88-vdW) and trigonal Se (space group P3_121).", "Magnetism: undecided, since the lowest states are too close to rank with confidence. One has opposed spins and no net moment, and the results here are for another, which is ferromagnetic, with a net moment of 6.95 μB per formula unit (μ₀M = 1.044 T). The pairs that Se bridges at over 140° are Eu–Se–Eu at 5.91 Å (143°). The moments within atomic spheres, whose radii are about 0.4 of each atom's shortest bond and so grow with it, are Eu 6.72 μB.", "No state is clearly lower than this one, of those found from seven collinear starts. On the structure relaxed from parallel spins, rougher runs with fewer k-points give the states these energies in meV per Eu, by the share of Eu–Eu pairs that are opposed: none at 3.82 Å, half at 4.51 Å and half at 5.91 Å, −1.1; parallel, 0; all at 3.82 Å, half at 4.51 Å and half at 5.91 Å, +0.5; none at 3.82 Å, all at 4.51 Å and all at 5.91 Å, +0.7. With the full k-points, and relaxed only where that promised a gain, the best other state lies 1.6 meV per Eu lower. That is within these runs' error, and here parallel spins are shown. The list leaves out further states, from +1.8 up.", "Band gap (optB88-vdW): none, as the valence and conduction bands overlap, by at least 0.37 eV. The density of states at the Fermi level, averaged over about 0.1 eV, is 0.46 per eV per atom. Its spin polarisation is 44%, in favour of the majority spin. It isn't a half-metal: the minority spin has a gap of 0.55 eV, but the Fermi level lies 0.15 eV above it. But optB88-vdW puts europium's filled 4f states too high, which often closes a gap, and makes what is said of the two spins unreliable. The electrons here nearly fill whole bands, so the real crystal may well be a semiconductor."], "on_the_method": {"caveats": ["The density of states at the Fermi level, averaged over about 0.1 eV, is 0.46 per eV per atom. Its spin polarisation is 44%, in favour of the majority spin. It isn't a half-metal: the minority spin has a gap of 0.55 eV, but the Fermi level lies 0.15 eV above it. But optB88-vdW puts europium's filled 4f states too high, which often closes a gap, and makes what is said of the two spins unreliable."]}}, "run_times": {"this_calculation": ["The learned potential PET-OMat, first guess at the structure, which DFT may not use (6 atoms): 10 s on 4 vCPUs (AMD EPYC).", "VASP, optB88-vdW single point, 12 runs (spin-polarised): from 33 s (6 atoms, 3×3×3 k-mesh, light settings) to 5.5 min (12 atoms, 192 k-points) on 16 vCPUs, summing to 30 min.", "The learned potential PET-OMat, finite-difference Hessian to precondition DFT's relaxation (6 atoms): 13 s on 4 vCPUs (AMD EPYC).", "VASP, optB88-vdW relaxation (6 atoms, 5×5×5 k-mesh, spin-polarised, 4 steps): 5.0 min on 16 vCPUs (Intel Xeon).", "VASP, optB88-vdW single point with band energies (6 atoms, 384 k-points, bands at 150 k-points, spin-polarised): 4.2 min on 16 vCPUs (AMD EPYC).", "Together these used 10 vCPU-hours."]}}